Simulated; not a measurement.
{"material": "A stack of α-In₂Se₃ (fourfold side down), α-In₂Se₃ (fourfold side down) and α-In₂Se₃ (fourfold side up), from the bottom, stacked as AbBcA CbBaC AcBbA", "series": ["3 layers of α-In₂Se₃: the stacking changes"], "method": "Plane-wave PAW DFT in VASP, with static nuclei and a dipole correction, for a free-standing stack. It's relaxed in r²SCAN+rVV10 at 380 eV and 9×9 k-points, and again in each of rev-vdW-DF2, optB86b-vdW and LDA, on that method's own lattice. The lattice is the lone layer's. HSE06-D3(BJ) gives single points on the r²SCAN+rVV10 structures, at 350 eV and 6×6 k-points. Levels are generalised Kohn–Sham ones, on the mesh and the lines of symmetry, or for HSE06 on its mesh and at the main method's edges and valleys. Spin–orbit coupling is left out unless it's named, and starts with spin were tried in r²SCAN+rVV10. Each layer's type of structure is assumed, and it may never have been made in that form. The stacking is chosen, and keeps its threefold symmetry. It needn't be the lowest. Where a gap is closed, or so small that the smearing lets charge cross it, those k-points are too few. So unless a doubt says otherwise, the levels there, and any step and moved electrons, are from single points with 30×30 k-points and a smearing of 0.01 eV. So is the binding energy, while the structures keep the usual settings. The FFT grids are set by hand, so that compared runs share them, and VASP warns wherever one is under its accurate size.", "definitions": "A stacking's letters are its planes' sites from the bottom, with capitals for the anions and a space between layers. Two layers are parallel if the sites run the same way from the first plane of each to its second. The binding energy is against the layers alone on the same lattice, per area of one interface, and a spacing is between the facing planes of atoms. The potential's step is the electrostatic potential in the vacuum above less that below, and so is positive where the dipole points up. An electron's vacuum level is that much higher below than above. The polarisation is the dipole per area, which is ε₀ times the step. The moved electrons are those that cross the middle of a gap as the layers are put together. A rise is null if it's under 60 mV and the bands touch or overlap.", "known_errors": ["Against measurements, r²SCAN+rVV10's mean absolute error, as a share of their mean, is 16% for the steps of BN's and four dichalcogenides' parallel stacks of 2 to 6 layers (chiefly Wang et al., arXiv:2108.07659, and Cao et al., arXiv:2407.20303; 14 values, mostly too low; 18% in changes between like cases, with 13 of 16 the right way; mark met); 0.3% for hexagonal layers' lattice constants, against their bulk crystals' (11 values, mostly too high; 2.2% in changes between like cases, with 53 of 53 the right way; mark met); 1.6% for the distances between layers' middles, against their bulk crystals' (13 values, mostly too high; 3.4% in changes between like cases, with 67 of 67 the right way; mark met). The marks are our own, and were set beforehand.", "r²SCAN+rVV10's steps are 10% off measured ones in bilayers and 20% in thicker stacks, for BN and dichalcogenides. It puts MoS₂'s above those of WS₂, MoSe₂ and WSe₂, where the one study of all four puts it lowest.", "The LDA has no long-range dispersion. Its binding energies in an early sample of bilayers differ from r²SCAN+rVV10's by 34% (144 cases, mostly below, and 50% at worst).", "Band edges and gaps weren't checked against measurements. These methods' gaps, HSE06's included, are usually under a free layer's quasiparticle gap."], "doubts": ["Some of these results are doubtful; see the notes after them."], "layers": [{"layer": "α-In₂Se₃ (fourfold side down)", "structure": "of α-In₂Se₃'s type", "r²SCAN+rVV10": {"own_lattice_constant_A": 4.028, "strain_percent": 0.0, "size_of_its_own_step_V": 1.364}}, {"layer": "α-In₂Se₃ (fourfold side up)", "structure": "of α-In₂Se₃'s type", "r²SCAN+rVV10": {"own_lattice_constant_A": 4.028, "strain_percent": 0.0, "size_of_its_own_step_V": 1.364}}], "each_layer_against_the_one_below": ["antiparallel", "parallel"], "lattice_constant_A": {"r²SCAN+rVV10": 4.028, "rev-vdW-DF2": 4.057, "optB86b-vdW": 4.047, "LDA": 3.982}, "binding_energy_meV_per_A2": {"r²SCAN+rVV10": 15.82, "LDA": 10.95}, "spacings_from_the_bottom_A": {"r²SCAN+rVV10": [3.099, 3.118], "rev-vdW-DF2": [2.97, 3.004], "optB86b-vdW": [2.972, 3.004], "LDA": [2.833, 2.874]}, "potential's_step_mV": {"r²SCAN+rVV10": -1218.6, "rev-vdW-DF2": -814.1, "optB86b-vdW": -826.3, "LDA": -869.2, "HSE06-D3(BJ)": -1378.2}, "methods_agree_on_its_sign": "yes", "polarisation_pC_per_m": {"r²SCAN+rVV10": -10.79, "rev-vdW-DF2": -7.208, "optB86b-vdW": -7.316, "LDA": -7.696, "HSE06-D3(BJ)": -12.203}, "rise_of_the_mean_potential_at_the_atoms_from_each_layer_to_the_next_mV": {"r²SCAN+rVV10": [-1238.5, null], "rev-vdW-DF2": [-892.6, null], "rev-vdW-DF2 with spin–orbit coupling": [-877.7, null], "optB86b-vdW": [-905.2, null], "LDA": [-968.6, 70.0], "HSE06": [-1357.3, -14.1]}, "electrons_moved_up_across_each_gap_1e12_per_cm2": {"r²SCAN+rVV10": [-2.84, -0.65]}, "note_on_the_edges": "In rev-vdW-DF2, rev-vdW-DF2 with spin–orbit coupling, optB86b-vdW and LDA the filled and empty bands cross or nearly touch, so there is little or no gap.", "gap_eV": {"r²SCAN+rVV10": -0.049, "HSE06": 0.153}, "valence_and_conduction_edges_against_the_vacuum_above_eV": {"r²SCAN+rVV10": [-5.287, -5.336], "HSE06": [-5.504, -5.351]}, "their_places": {"r²SCAN+rVV10": ["0.30 of the way from Γ to M, with 0%, 57% and 42% on the layers from the bottom", "Γ, with 90%, 8% and 1% on the layers from the bottom"], "HSE06": ["0.30 of the way from Γ to M, with 0%, 50% and 50% on the layers from the bottom", "Γ, with 93%, 6% and 1% on the layers from the bottom"]}, "r²SCAN+rVV10_structure": {"cell_A": [[3.4881, -2.0138, 0.0], [3.4881, 2.0138, 0.0], [0.0, 0.0, 41.0]], "fractional_positions": {"Se": "0.0000 0.0000 0.1773; 0.3333 0.3333 0.2688; 0.0000 0.0000 0.3420; 0.6667 0.6667 0.4176; 0.3333 0.3333 0.5091; 0.6667 0.6667 0.5822; 0.0000 0.0000 0.6582; 0.3333 0.3333 0.7314; 0.0000 0.0000 0.8229", "In": "0.3333 0.3333 0.2076; 0.6667 0.6667 0.3098; 0.3333 0.3333 0.4478; 0.0000 0.0000 0.5501; 0.6667 0.6667 0.6902; 0.3333 0.3333 0.7926"}}, "notes_on_the_results": {"doubts": ["In r²SCAN+rVV10, rev-vdW-DF2, rev-vdW-DF2 with spin–orbit coupling, optB86b-vdW and LDA the gap of the stack is under 0.15 eV, or closed (bands that overlap can show as a negative gap, or as a small positive one). So small a gap is rough, since the k-mesh and the smearing can move it by a few hundredths of an eV or more."]}, "run_times": ["r²SCAN+rVV10 relaxation in VASP, 3 runs (5 atoms): 115 to 306 s each on 8 vCPUs (AMD EPYC, Intel Xeon).", "r²SCAN+rVV10 relaxation in VASP, 2 runs (15 atoms): 1,767 to 1,880 s each on 16 vCPUs (AMD EPYC).", "r²SCAN+rVV10 single point and bands in VASP, 2 runs (15 atoms): 542 to 987 s each on 32 vCPUs (AMD EPYC, Intel Xeon).", "r²SCAN+rVV10 single points in VASP (5 atoms): 318 s on 32 vCPUs (Intel Xeon).", "rev-vdW-DF2 relaxation in VASP, 3 runs (5 to 15 atoms): 144 to 727 s each on 8 vCPUs (AMD EPYC, Intel Xeon).", "rev-vdW-DF2 single point and bands in VASP (15 atoms): 258 s on 16 vCPUs (AMD EPYC).", "rev-vdW-DF2 single point and bands with spin–orbit coupling in VASP, 2 runs (15 atoms): 911 to 4,929 s each on 32 vCPUs (AMD EPYC).", "rev-vdW-DF2 single point and bands in VASP (15 atoms): 757 s on 32 vCPUs (AMD EPYC).", "rev-vdW-DF2 single points in VASP (5 atoms): 93 s on 16 vCPUs (AMD EPYC).", "optB86b-vdW relaxation in VASP, 3 runs (5 to 15 atoms): 130 to 573 s each on 8 vCPUs (AMD EPYC, Intel Xeon).", "optB86b-vdW single point and bands in VASP (15 atoms): 233 s on 16 vCPUs (Intel Xeon).", "optB86b-vdW single point and bands in VASP (15 atoms): 533 s on 32 vCPUs (AMD EPYC).", "optB86b-vdW single points in VASP (5 atoms): 218 s on 16 vCPUs (Intel Xeon).", "LDA relaxation in VASP, 3 runs (5 to 15 atoms): 52 to 1,055 s each on 8 vCPUs (AMD EPYC).", "LDA single point and bands in VASP (15 atoms): 410 s on 16 vCPUs (AMD EPYC).", "LDA single point and bands in VASP (15 atoms): 525 s on 32 vCPUs (AMD EPYC).", "LDA single points in VASP (5 atoms): 195 s on 16 vCPUs (Intel Xeon).", "r²SCAN+rVV10 single points with spin in VASP (15 atoms): 1,867 s on 16 vCPUs (AMD EPYC).", "r²SCAN+rVV10 single points of the layers, together and alone, in VASP (15 atoms): 2,740 s on 32 vCPUs (AMD EPYC).", "HSE06-D3(BJ) single point in VASP (15 atoms): 3,456 s on 32 vCPUs (AMD EPYC)."]}